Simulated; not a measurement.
{"formula": "EuGaSnH", "space_group": "P3m1", "property": "magnetic ground state among collinear orders", "method": {"name": "r²SCAN", "program": "dft", "known_error": "On compounds whose moments are Eu's in our tests, it told rightly whether a magnet has a net moment or is an antiferromagnet in 40 of 65, gave a net moment to 25 of the 51 antiferromagnets, and gave moments to all 6 that have no magnetic order. Its competing phases and elements may have used any of our builds. Put on one zero, their energies agreed within 0.13 meV per atom in nine of ten, but about one magnetic run in fifty ended in another state."}, "notes": ["The moments are spins alone, and a site's is that within a sphere whose radius is about 0.4 of its atom's shortest bond.", "The values with spin–orbit coupling rest on a further run, with no atom moved and the spins started along c. All the others leave it out.", "r²SCAN can make the volume of a compound of divalent Eu 5% too small. It also binds trivalent Eu too weakly, by about 0.6 eV for each Eu atom beyond its usual error, in our test against measurement.", "r²SCAN can choose the wrong magnetic order in a metal."], "caution": "Some of these results are doubtful; see the notes after them.", "values": {"magnetic_order": "ferromagnetic", "kind_of_order_is_decided_in_this_method": false, "net_moment_μB_per_formula_unit": 7.0, "magnetisation_T": 0.97, "site_moments_μB": {"Eu": 6.74}, "with_spin_orbit": {"sizes_of_spin_moments_μB": {"Eu": 6.7}, "net_spin_moment_μB_per_formula_unit": 6.98}, "without_it_on_the_same_k_points": {"sizes_of_spin_moments_μB": {"Eu": 6.74}, "net_spin_moment_μB_per_formula_unit": 7.0}, "list_of_orders": [{"order": "parallel spins", "energy_meV_per_magnetic_atom": 0}, {"order": "spins opposed in none of the Eu–Eu pairs at 4.41 Å and all at 4.97 Å", "energy_meV_per_magnetic_atom": 3.0}, {"order": "spins opposed in 2/3 of the Eu–Eu pairs at 4.41 Å and all at 4.97 Å", "energy_meV_per_magnetic_atom": 3.1}, {"order": "spins opposed in 2/3 of the Eu–Eu pairs at 4.41 Å and none at 4.97 Å", "energy_meV_per_magnetic_atom": 3.3}]}, "structure": {"cell": {"a": 4.409, "c": 4.975}, "sites": [["Eu", "1a", 0, 0, 0], ["Ga", "1b", "1/3", "2/3", 0.3952], ["Sn", "1c", "2/3", "1/3", 0.5462], ["H", "1b", "1/3", "2/3", 0.048]], "relaxed_in": "r²SCAN", "starting_structure": "a calculated one, made by putting other elements into a structure from the Materials Project or the Crystallography Open Database and relaxing it with the learned potential PET-OMat"}, "ground_state": {"method": "r²SCAN", "program": "dft", "energy_above_hull_meV_per_atom": 4}, "notes_on_the_results": {"notes": ["By their coarse meshes of k-points, the list's energies can be several meV off.", "The magnetic order is undecided, since the lowest states are too close to rank with confidence. One of them has opposed spins and no net moment, and the values are for another.", "This is the lowest state found from four collinear starts. The list's distances and energies, per Eu, are from rougher runs with fewer k-points, on the structure relaxed from parallel spins. With the full k-points, and relaxed only where that promised a gain, the best other state lies 2.8 meV per Eu higher. The gap depends on the order: in r²SCAN and on the same k-points, another state, with opposed spins and no net moment, has a gap of 0.22 eV.", "It is a half-metal, with its gap in the minority spin. r²SCAN puts europium's filled 4f states too high, which often closes a gap, and then makes its magnetic order and spin polarisation unreliable. In that functional the crystal's electrons nearly fill whole bands, so the real one may well be a semiconductor.", "Spin–orbit coupling takes the ground state's density of states at the Fermi level from 0.02 to 0.04 per eV per atom."]}}